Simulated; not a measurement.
{"formula": "NbWO4", "space_group": "Cmmm", "property": "relaxed structure and formation energy", "method": {"name": "r²SCAN+U (U = 3 eV on W)", "program": "dft", "known_error": "On oxides and halides with a U in our tests, it missed measured formation enthalpies by 0.03 eV per atom and volumes by 1% on average. Its competing phases and elements may have used any of our builds. Put on one zero, their energies agreed within 0.13 meV per atom in nine of ten, but about one magnetic run in fifty ended in another state."}, "notes": ["The values with spin–orbit coupling rest on a further run, with no atom moved and the spins started along c. All the others leave it out.", "The hull is built from a list of measured and predicted phases of these elements, in the same method. Most of those were relaxed by a learned potential and then loosely by DFT, which in a few left the potential's cell as it was.", "The energies of the metals with a U, and of O₂, F₂ and Cl₂, each have a shift that is fitted to measured formation enthalpies.", "A label such as O1 counts that element's sites, in the structure's order.", "The formation energy is relative to bcc Nb, W's fitted energy and O₂'s fitted energy.", "Its gap is called direct or indirect in the zone of the magnetic cell, which is twice as large as the crystal's primitive cell and folds its bands.", "The formation energy isn't corrected for spin–orbit coupling.", "The gap in r²SCAN+U may be too narrow, but a U on Mo or W can also open a gap in a crystal that is really a metal.", "The magnetic orders were compared without spin–orbit coupling, which is strong on W, and can change which is lowest.", "r²SCAN+U can choose the wrong magnetic order, or give one to a crystal that really has none."], "caution": "Some of these results are doubtful; see the notes after them.", "structure": {"cell": {"a": 6.76, "b": 6.8, "c": 3.123}, "sites": [["Nb", "2a", 0, 0, 0], ["W", "2c", 0.5, 0, 0.5], ["O", "4g", 0.2904, 0, 0], ["O", "4j", 0, 0.188, 0.5]], "relaxed_in": "r²SCAN+U (U = 3 eV on W)", "before_relaxation": {"source": "a calculated one from the Alexandria database", "space_group": "Cmmm", "cell": {"a": 6.832, "b": 6.905, "c": 3.176}, "sites": [["Nb", "2a", 0, 0, 0], ["W", "2c", 0.5, 0, 0.5], ["O", "4g", 0.2956, 0, 0], ["O", "4j", 0, 0.1951, 0.5]]}}, "values": {"formation_energy_eV_per_atom": -2.427, "energy_above_hull_meV_per_atom": 66, "band_gap_eV": 0.2, "gap_is_direct": false, "least_direct_gap_eV": 0.37, "density_g_per_cm3": 7.88, "volume_Å3_per_atom": 11.96, "magnetic_order": "antiferromagnetic", "kind_of_order_is_decided_in_this_method": true, "net_moment_μB_per_formula_unit": 0.0, "band_gap_with_spin_orbit_eV": 0.23, "dimensions_of_bonding": 3, "is_polar": false, "nearest_neighbours_Å": {"Nb–O": 1.96, "W–O": 2.11}, "neighbours": {"Nb": "6 O (2 at 1.96 and 4 at 2.02 Å) [NbO₆ octahedron, angles 79 to 101°]", "W": "6 O (4 at 2.11 and 2 at 2.12 Å) [WO₆ octahedron, angles 84 to 96°]", "O1": "1 Nb at 1.96 Å and 2 W at 2.11 Å", "O2": "2 Nb at 2.02 Å and 1 W at 2.12 Å"}, "shortest_distances_of_other_pairs_Å": {"Nb–Nb": 3.12, "W–W": 3.12, "Nb–W": 3.72}, "lowest_mixture_of_other_formulas": [{"formula": "Nb12WO33", "space_group": "C2", "share_of_atoms": 0.639, "formation_energy_eV_per_atom": -2.929, "structure_is_from": "the Materials Project"}, {"formula": "WO2", "space_group": "P4_2/mnm", "share_of_atoms": 0.312, "formation_energy_eV_per_atom": -1.988, "structure_is_from": "the Materials Project"}, {"formula": "W", "share_of_atoms": 0.049}], "energy_above_that_mixture_meV_per_atom": 66}, "notes_on_the_results": {"notes": ["DFT reaches this structure both by itself and after a learned potential has taken the relaxation's first steps. No distortion of lower symmetry was looked for, except any that an order of spins or orbitals brings, so the crystal may be unstable against one.", "Through its 6 O, Nb shares edges with 2 Nb, and corners with 8 W. Through its 6 O, W shares edges with 2 W, and corners with 8 Nb.", "Another structure of this formula, one built by analogy in space group I4_1md, lies 13 meV per atom below the crystal. That structure has a formation energy of −2.439 eV per atom and 12.0 Å³ per atom, and is listed with 12 atoms in its primitive cell. On its own mesh of k-points, that structure's gap is 0.8 eV in r²SCAN+U (a full calculation may find another magnetic order, and a gap that differs by about 1 eV).", "The relaxed crystal is itself among the listed phases, one built by analogy with a form of NbMoO₄.", "The lowest calculated mixture of competing phases rests on the fitted energy of W, with which that metal's compounds are usually off by 0.1 eV for each of its atoms, and seldom by over 0.3. Alloys and other metal-rich compounds of W are left out in r²SCAN+U, and one of them might lower the mixture.", "Against the structure on which the magnetic orders were first compared, the lowest one's relaxation strains the crystal by up to 1.5% and shifts atoms by up to 0.04 Å.", "Occupations of the d shells' natural orbitals, out of 1 for each spin, with U = 3 eV on W: W, majority 0.96, 0.94, 0.93, 0.28, 0.27 and minority 0.25, 0.24, 0.11 × 2, 0.10.", "The electrons with a U may settle in several states, and this is the lowest that a search found in this cell.", "A U works against bonds between atoms of Mo or W, and favours moments in their place. In our tests the U stretched the Mo–Mo pairs of four halides 0.6 to 0.7 Å beyond their measured lengths, which r²SCAN alone missed by 0.2 to 0.3. It stretched two other crystals' by 0.2, and left several as they were. In this crystal, atoms of Mo or W have moments, and their polyhedra share edges or faces. Not all such neighbours really bond. But if these do, their moments, their couplings and the gap may be false, and a form with shorter bonds may be more stable. An oxide may also seem much more stable than it is: of 36 with such moments, the U lowered the energy above the hull in 28, and by over 100 meV per atom in 11."]}, "run_times": {"relaxation_and_ground_state": ["The learned potential PET-MAD, first guess at the structure, which DFT may not use (6 atoms): 12 s on 4 vCPUs (AMD EPYC).", "r²SCAN+U single point, 19 runs (spin-polarised): from 4 s (6 atoms, 128 k-points) to 23 s (12 atoms, 256 k-points) on 4 vCPUs (AMD EPYC), summing to 2.5 min.", "r²SCAN+U single point, 8 runs (spin-polarised): from 9 s (24 atoms, 72 k-points, light settings) to 29 s (24 atoms, 128 k-points) on 16 vCPUs (AMD EPYC), summing to 2.2 min.", "r²SCAN+U search for the lowest filling of the orbitals, 3 runs (spin-polarised, light settings): from 7 s (6 atoms, 45 k-points) to 29 s (6 atoms, 32 k-points) on 4 vCPUs (AMD EPYC), summing to 46 s.", "r²SCAN+U relaxation, 7 runs (spin-polarised): from 18 s (12 atoms, 256 k-points, 6 steps) to 54 s (24 atoms, 128 k-points, 6 steps) on 16 vCPUs, summing to 3.5 min.", "r²SCAN+U relaxation, 3 runs (6 atoms): from 7 s (192 k-points, spin-polarised, 6 steps) to 15 s (576 k-points, 5 steps) on 4 vCPUs (AMD EPYC), summing to 33 s.", "r²SCAN+U single point (6 atoms, 252 k-points, light settings): 3 s on 4 vCPUs (AMD EPYC).", "r²SCAN+U single point with band energies, 2 runs (12 atoms, 256 k-points, spin-polarised): 8 s (bands at 27 k-points) and 15 s (bands at 144 k-points) on 16 vCPUs (AMD EPYC).", "r²SCAN+U single point with band energies (12 atoms, 96 k-points, bands at 11 k-points, spin-polarised): 7 s on 4 vCPUs (AMD EPYC).", "r²SCAN+U+SOC single point with band energies (12 atoms, 96 k-points, bands at 11 k-points): 15 s on 16 vCPUs (AMD EPYC).", "Together these used 2.0 vCPU-hours."]}}